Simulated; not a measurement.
{"formula": "NH4Be2(BO3)F2", "space_group": "R3", "property": "dielectric response", "method": {"name": "r²SCAN perturbation theory for the field, and r²SCAN+rVV10 finite displacements for the vibrations, at 0 K", "program": "dft"}, "notes": ["Harmonic stretches of bonds to H lie several per cent above the real ones.", "Any group that turns in the real crystal, and would add to the static permittivity, is held here in one orientation.", "The indices and the reflectance, at normal incidence, hold well below the gap and above the vibrations, and the polarisability is by Clausius and Mossotti's relation. A single permittivity is a mean over directions, and the single index and the reflectance follow from the mean electronic permittivity. The principal indices are listed lowest first, and the birefringence is their spread.", "Tensors have x along a and y in the plane of a and b, and a Born tensor is that of the atom at its site's listed position, with a row for each direction of the field. An element's sites are numbered in the structure's order.", "The listed frequencies are harmonic, at Γ and transverse, with each degenerate set given once. Stability away from Γ wasn't calculated.", "The static permittivity is for a cell that keeps its shape, so it leaves out any part from a piezoelectric strain.", "The remaining notes are on the crystal's structure and ground state.", "The gap in r²SCAN+rVV10 is typically 20 to 30% too narrow, by our tests."], "values": {"static_permittivity": 5.09, "electronic_permittivity": 2.23, "ionic_permittivity": 2.86, "refractive_index": 1.49, "principal_refractive_indices": [1.443, 1.517, 1.517], "birefringence": 0.075, "reflectance_below_the_gap": 0.039, "electronic_polarisability_Å3_per_formula_unit": 7.44, "static_permittivity_tensor": [[5.44, 0, 0], [0, 5.44, 0], [0, 0, 4.4]], "electronic_permittivity_tensor": [[2.3, 0, 0], [0, 2.3, 0], [0, 0, 2.08]], "born_charges_e": [{"site": "N", "mean": -0.57, "tensor": [[-0.61, 0, 0], [0, -0.61, 0], [0, 0, -0.48]]}, {"site": "H1", "mean": 0.38, "tensor": [[0.34, -0.01, 0], [0.01, 0.34, 0], [0, 0, 0.45]]}, {"site": "H2", "mean": 0.5, "tensor": [[0.67, 0.22, 0.2], [0.22, 0.42, 0.11], [0.22, 0.13, 0.41]]}, {"site": "Be1", "mean": 1.84, "tensor": [[1.9, -0.15, 0], [0.15, 1.9, 0], [0, 0, 1.71]]}, {"site": "Be2", "mean": 1.81, "tensor": [[1.91, 0.14, 0], [-0.14, 1.91, 0], [0, 0, 1.6]]}, {"site": "B", "mean": 2.04, "tensor": [[2.73, 0.02, 0], [-0.02, 2.73, 0], [0, 0, 0.65]]}, {"site": "O", "mean": -1.6, "tensor": [[-2.34, 0.02, -0.02], [0.02, -1.62, -0.19], [-0.01, -0.18, -0.85]]}, {"site": "F1", "mean": -1.18, "tensor": [[-1.09, 0.02, 0], [-0.02, -1.09, 0], [0, 0, -1.38]]}, {"site": "F2", "mean": -1.01, "tensor": [[-0.89, -0.03, 0], [0.03, -0.89, 0], [0, 0, -1.25]]}], "infrared_active_frequencies_cm-1": [94, 186, 194, 235, 287, 343, 350, 369, 407, 593, 655, 719, 744, 805, 827, 912, 990, 1303, 1445, 1525, 1731, 3298, 3307, 3552], "permittivity_that_each_adds": [0.1, 0.53, 0.17, 0.77, 0.02, 0.0, 0.01, 0.13, 0.0, 0.01, 0.03, 0.0, 0.49, 0.13, 0.14, 0.06, 0.0, 0.2, 0.02, 0.01, 0.0, 0.03, 0.0, 0.0], "other_optical_frequencies_cm-1": [], "highest_polar_longitudinal_frequency_cm-1": 3562}, "structure": {"cell": {"a": 4.439, "c": 18.847}, "sites": [["N", "3a", 0, 0, 0], ["H", "3a", 0, 0, 0.0538], ["H", "9b", 0.08, 0.5424, 0.6493], ["Be", "3a", 0, 0, 0.1939], ["Be", "3a", 0, 0, 0.8011], ["B", "3a", 0, 0, 0.4986], ["O", "9b", 0.025, 0.6679, 0.1653], ["F", "3a", 0, 0, 0.2762], ["F", "3a", 0, 0, 0.7213]], "relaxed_in": "r²SCAN+rVV10", "starting_structure": "a calculated one from the Open Quantum Materials Database"}, "ground_state": {"method": "r²SCAN+rVV10", "program": "dft", "energy_above_hull_meV_per_atom": 0, "magnetic_order": "none"}, "notes_on_the_results": {"notes": ["Of the 2.86 that the ions add to the mean permittivity, 0.77 comes from the vibration at 235 cm⁻¹ (kinetic energy 55% H, 26% F and 18% N), 0.53 from that at 186 cm⁻¹ (65% N, 17% H and 12% O) and 0.49 from that at 744 cm⁻¹ (71% Be and 27% O). The lowest vibration that adds 0.1 or more is at 94 cm⁻¹ (44% O, 33% F and 12% N), and adds 0.10. The polar vibrations' mean frequency, weighted by what each adds and taken over inverse squares, is 244 cm⁻¹.", "The lowest optical vibration's kinetic energy is 44% O, 33% F and 12% N, and the highest one's 93% H."], "on_the_method": {"known_error": "In our tests against measurements, in r²SCAN, electronic permittivities of main-group and closed-shell compounds were typically 4% too high (65 crystals), and static ones under 20 were 4% off (85, mostly measured at room temperature), but no tested crystal was molecular or hydrogen-bonded."}}, "run_times": {"this_property": ["r²SCAN+rVV10 finite-difference Γ-point phonons with their ground state (13 atoms, 81 k-points): 35 s on 16 vCPUs (AMD EPYC).", "r²SCAN DFPT permittivity and Born charges with their ground state (13 atoms, 81 k-points, further k-points of its own for the field's response): 9 s on 16 vCPUs (AMD EPYC).", "Together these used 12 vCPU-minutes."]}}